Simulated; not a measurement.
{"formula": "YNiSi3", "space_group": "Cmmm", "property": "sound speeds, the Debye temperature, and rough estimates of the thermal conductivity", "method": {"name": "Christoffel's equation for sound, starting from the crystal as relaxed in r²SCAN+D3", "program": "dft", "run_in": "r²SCAN+D3", "by_quantity": ["Debye temperature, longitudinal speed of sound, transverse speed of sound: r²SCAN+D3, from the elastic constants"], "in_general": "The elastic constants, from strained cells in the ground state's own method, give the speeds and the Debye temperature. Cahill's model gives the conductivity of a glass, and Slack's formula a rough one for the crystal, with no scattering calculated and the anharmonicity guessed from Poisson's ratio. In our test on 51 measured crystals, with r²SCAN's elastic constants, Slack's was typically off by a factor of 2.6, either way. The ground state's own program gives the stresses. Our own scripts fit the elastic constants to them, and apply the published formulas."}, "caution": "Some of these results are doubtful; see the notes after them.", "structure": {"cell": {"a": 3.901, "b": 20.858, "c": 3.931}, "sites": [["Y", "4i", 0, 0.1688, 0], ["Ni", "4j", 0, 0.39, 0.5], ["Si", "4i", 0, 0.4439, 0], ["Si", "4j", 0, 0.0562, 0.5], ["Si", "4j", 0, 0.2823, 0.5]], "relaxed_in": "r²SCAN+D3", "starting_structure": "a calculated one from the Materials Project"}, "values": {"longitudinal_sound_speed_of_a_polycrystal_in_km/s": 7.38, "shear_sound_speed_of_a_polycrystal_in_km/s": 4.49, "Debye_mean_of_the_sound_speeds_in_km/s": 4.95, "highest_sound_speed_in_any_direction_in_km/s": 8.27, "lowest_sound_speed_in_any_direction_in_km/s": 4.2, "acoustic_impedance_of_a_polycrystal_in_MRayl": 35.5, "Debye_temperature_from_the_elastic_constants_in_K": 585, "least_lattice_thermal_conductivity_at_300_K_by_Cahill's_model_in_W/(m_K)": 1.17, "lattice_thermal_conductivity_at_300_K_by_Slack's_formula_in_W/(m_K)": null}, "notes_on_the_results": {"notes": ["Sound, from the elastic constants by the DFT code's r²SCAN+D3: in a polycrystal 7.38 km/s lengthwise and 4.49 in shear, from a bulk modulus of 133 GPa, a shear modulus of 97.2 GPa and a density of 4.81 g/cm³. Its acoustic impedance is 35.5 MRayl.", "The three waves' speeds in km/s are 7.32, 4.68 and 4.20 along a; 8.27, 4.68 and 4.42 along b; 6.88, 4.42 and 4.20 along c. Over all directions they range from 4.20 to 8.27.", "Debye temperature: 585 K, from a mean speed of 4.95 km/s, which is over the single crystal's directions and weights the slowest waves most.", "Cahill's model gives 1.17 W/(m K) at 300 K for the conductivity that its lattice would have as a glass, which is roughly the least that it could have.", "In r²SCAN+D3 it is a metal, whose electrons carry and scatter heat, so Slack's estimate is left out.", "A strain moves atoms by up to 0.08 Å, so a constant may depend on the strain's size."]}, "run_times": {"this_calculation": ["r²SCAN+D3 relaxation in a fixed cell for the elastic constants, 7 runs (10 atoms, 17×17×17 k-mesh): from 79 s (3 steps) to 5.1 min (7 steps) on 16 vCPUs (AMD EPYC), summing to 25 min.", "r²SCAN+D3 single point for the elastic constants (10 atoms, 17×17×17 k-mesh): 35 s on 16 vCPUs (Intel Xeon).", "Together these used 6.9 vCPU-hours."]}}